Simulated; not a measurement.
{"formula": "Ag4Au7Ge", "space_group": "P-1", "property": "plasma frequency and Fermi velocity", "method": {"name": "r²SCAN", "program": "The DFT code and BoltzTraP2 26.3.1", "known_error": "In our tests on 28 metals, its plasma frequencies missed the measured ones by 13% in the median and were mostly too high, most of all in the magnets Fe and FeSn, at 1.7 and 2.6 times the measured."}, "notes": ["BoltzTraP2 interpolated the bands from 12588 irreducible k-points. The sums over the Fermi surface are at 300 K, without spin–orbit coupling. The plasma frequency is Drude's, unscreened. All electrons are taken to have one mean free path λ, which isn't calculated. Correlations that make electrons heavier are left out."], "structure": {"cell": {"a": 5.18, "b": 5.692, "c": 8.18, "alpha": 110.88, "beta": 103.94, "gamma": 92}, "sites": [["Ag", "2i", 0.086, 0.9011, 0.3275], ["Ag", "2i", 0.0987, 0.4101, 0.3385], ["Au", "1a", 0, 0, 0], ["Au", "2i", 0.2484, 0.5627, 0.9888], ["Au", "2i", 0.4024, 0.337, 0.658], ["Au", "2i", 0.4019, 0.8362, 0.6527], ["Ge", "1d", 0.5, 0, 0]], "relaxed_in": "r²SCAN", "starting_structure": "a calculated one from the Alexandria database"}, "values": {"plasma_frequency_eV": 6.04, "rms_fermi_velocity_1e5_m_per_s": 9.4, "resistivity_times_mean_free_path_1e-16_ohm_m2": 13.5, "lowest_plasma_frequency_eV": 5.72, "highest_plasma_frequency_eV": 6.51, "resistivity_times_mean_free_path_along_best_axis_1e-16_ohm_m2": 11.9, "resistivity_times_mean_free_path_along_worst_axis_1e-16_ohm_m2": 15.4}, "ground_state": {"method": "r²SCAN", "program": "dft", "energy_above_hull_meV_per_atom": 68, "magnetic_order": "none"}, "notes_on_the_results": {"notes": ["The plasma frequency is 6.51 eV at 19° from [110], 5.85 at 22° from [1−10] and 5.72 at 9° from the normal to the ab plane, with a root mean square of 6.04. On their own k-mesh, these sums have 0.29 states per eV and atom at the Fermi level.", "The resistivity times λ is 11.9 × 10⁻¹⁶ Ω m² at 13° from [110], 13.7 at 17° from [1−10] and 15.4 at 6° from the normal to the ab plane, with a harmonic mean of 13.5."]}, "run_times": {"this_property": ["r²SCAN single point with band energies, 31 runs (12 atoms, 240 k-points): from 13 s (bands at 182 k-points) to 78 s (bands at 320 k-points) on 16 vCPUs, summing to 19 min.", "BoltzTraP2, band interpolation and Boltzmann transport, 3 runs (12 atoms, 5 bands): from 11 s (182 irreducible k-points) to 28 s (1,387 irreducible k-points) on 4 vCPUs (AMD EPYC), summing to 56 s.", "BoltzTraP2, band interpolation and Boltzmann transport, 2 runs (12 atoms, 5 bands): 40 s (4,370 irreducible k-points) and 8.1 min (12,588 irreducible k-points) on 32 vCPUs.", "Together these used 9.8 vCPU-hours."]}}